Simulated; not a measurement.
{"formula": "CuSCN", "space_group": "Pbca", "property": "relaxed structure and ground state", "method": {"name": "vdW-DF2", "program": "VASP 6.6.1", "in_general": "The crystal is relaxed with density functional theory in VASP, a plane-wave PAW code, using vdW-DF2, a nonlocal van der Waals functional, with spin. DFT starts from a learned potential's guess (PET-MAD or PET-OMat) where that lies near the starting structure, and from the starting structure too where the guess goes far. A few collinear magnetic orders are tried wherever a moment survives, and the relaxation keeps the starting symmetry unless such an order lowers it. All this is at 0 K, for perfectly ordered crystals, without zero-point energy, spin–orbit coupling or a Hubbard U. VASP gives the energies, forces and stresses, and our own optimiser moves the atoms and the cell, with the stress corrected for the finite cutoff."}, "values": {"volume_Å3_per_atom": 18.11, "density_g_per_cm3": 2.79, "formation_energy_eV_per_atom": 0.069, "band_gap_eV": 2.01, "least_direct_gap_eV": 2.01, "magnetic_order": "none"}, "structure": {"cell": {"a": 6.889, "b": 11.224, "c": 7.497}, "sites": [["Cu", "8c", 0.1345, 0.1786, 0.1509], ["C", "8c", 0.1403, 0.58, 0.7952], ["N", "8c", 0.1183, 0.0147, 0.2322], ["S", "8c", 0.1757, 0.7167, 0.8806]], "relaxed_in": "vdW-DF2", "starting_structure": "a calculated one from the Materials Project", "before_relaxation": {"space_group": "Pbca", "cell": {"a": 6.659, "b": 11.005, "c": 7.223}, "sites": [["Cu", "8c", 0.1363, 0.1841, 0.1561], ["C", "8c", 0.1397, 0.5782, 0.7954], ["N", "8c", 0.118, 0.0194, 0.2319], ["S", "8c", 0.1738, 0.7165, 0.8825]]}}, "notes_on_the_results": {"notes": ["Relaxed CuSCN: space group Pbca, 32 atoms in the primitive cell, 18.11 Å³ per atom, 2.79 g/cm³", "Neighbours: Cu has 1 N at 1.94 Å and 3 S (2 at 2.45 and 1 at 2.46 Å) [CuNS₃ tetrahedron, angles 102 to 117°]. C has 1 N at 1.17 Å and 1 S at 1.68 Å (N–C–S 178°). N has 1 C at 1.17 Å and 1 Cu at 1.94 Å (C–N–Cu 168°). S has 1 C at 1.68 Å and 3 Cu (2 at 2.45 and 1 at 2.46 Å). The shortest Cu–Cu distance is 3.75 Å.", "Formation energy: 0.069 eV per atom, from fcc Cu (space group Fm-3m), graphite (space group P6_3/mmc), N₂ molecules and orthorhombic S₈ (space group Fddd).", "Magnetism: no moments survive from a start with parallel spins.", "Band gap (vdW-DF2): 2.01 eV, direct, at Γ."]}, "run_times": {"this_calculation": ["The learned potential PET-MAD, first guess at the structure, which DFT may not use (32 atoms): 11 s on 4 vCPUs (Intel Xeon).", "VASP, vdW-DF2 single point, 2 runs (32 atoms): 93 s (8 k-points, spin-polarised, light settings) and 2.9 min (36 k-points) on 32 vCPUs (AMD EPYC).", "The learned potential PET-OMat, finite-difference Hessian to precondition DFT's relaxation (32 atoms): 10 s on 4 vCPUs (Intel Xeon).", "VASP, vdW-DF2 relaxation (32 atoms, 8 k-points, 7 steps): 8.8 min on 32 vCPUs (Intel Xeon).", "VASP, vdW-DF2 single point with band energies (32 atoms, 18 k-points, bands at 58 k-points): 7.0 min on 32 vCPUs (AMD EPYC).", "Together these used 11 vCPU-hours."]}}